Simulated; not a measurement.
{"formula": "Eu2H3Cl", "space_group": "P-3m1", "property": "effective masses", "method": {"name": "r²SCAN without spin–orbit coupling or phonons, as the bare bands' conductivity masses, averaged over each edge's carriers at 300 K", "program": "The DFT code and BoltzTraP2 26.3.1", "known_error": "We have no test on magnets, whose masses depend strongly on the functional."}, "notes": ["A carrier's mass is the harmonic mean over directions.", "The distance to the next band is the least at one k-point, among the states within 0.1 eV of the edge.", "A density-of-states mass is that of one band with both spins which would hold as many carriers.", "Spin–orbit coupling on its heavy atoms can change the masses markedly.", "The moments are held in their order, which a real crystal may have lost at 300 K. Another order, even of nearly the same energy, can halve or double a heavy mass.", "r²SCAN puts europium's filled 4f states too high, so the holes here may be theirs where a real crystal's aren't.", "The remaining notes are on the crystal's structure and ground state.", "r²SCAN can make the volume of a compound of divalent Eu 5% too small.", "r²SCAN puts europium's filled 4f states too high, so the real gap may be much wider than r²SCAN's.", "r²SCAN can choose the wrong magnetic order, or give one to a crystal that really has none."], "caution": "Some of these results are doubtful; see the notes after them.", "values": {"electron_mass_mₑ": 0.63, "electron_masses_by_direction_mₑ": {"in the ab plane": 0.74, "along c": 0.49}, "electron_density_of_states_mass_mₑ": 0.93, "effective_density_of_conduction_states_at_300_K_per_cm3": 2.2e+19, "conduction_bottom_at": "L", "distance_to_the_next_conduction_band_of_its_spin_eV": 0.78, "distance_to_the_conduction_bottom_of_the_other_spin_eV": 0.36, "hole_mass_mₑ": 0.19, "hole_masses_by_direction_mₑ": {"in the ab plane": 0.13, "along c": 2.8}, "hole_density_of_states_mass_mₑ": 0.18, "effective_density_of_valence_states_at_300_K_per_cm3": 1.9e+18, "valence_top_at": "A", "distance_to_the_next_valence_band_of_its_spin_eV": 0.66, "distance_to_the_valence_top_of_the_other_spin_eV": 2.14}, "structure": {"cell": {"a": 4.021, "c": 6.755}, "sites": [["Eu", "2d", "1/3", "2/3", 0.2007], ["H", "1a", 0, 0, 0], ["H", "2d", "1/3", "2/3", 0.8457], ["Cl", "1b", 0, 0, 0.5]], "relaxed_in": "r²SCAN", "starting_structure": "a calculated one from the Materials Project"}, "ground_state": {"method": "r²SCAN", "program": "dft", "energy_above_hull_meV_per_atom": 10, "magnetic_order": "ferromagnetic", "kind_of_order_is_decided_in_this_method": false}, "notes_on_the_results": {"notes": ["The gap of these bands, 0.22 eV, is well under HSE06's, 1.26, so a light band's mass is probably too light.", "The remaining notes are on the crystal's structure and ground state.", "The magnetic order is undecided, since the lowest states are too close to rank with confidence.", "The gap depends on the order: in r²SCAN and on the same k-points, another state, with opposed spins and no net moment, has a gap that is 0.19 eV wider."]}, "run_times": {"this_property": ["r²SCAN single point with band energies (6 atoms, 450 k-points, bands at 72 k-points, spin-polarised): 14 s on 4 vCPUs (AMD EPYC).", "r²SCAN single point with band energies, 4 runs (6 atoms, 450 k-points, spin-polarised): from 10 s (bands at 221 k-points) to 14 s (bands at 251 k-points) on 16 vCPUs (AMD EPYC), summing to 49 s.", "BoltzTraP2, band interpolation and Boltzmann transport (6 atoms, 5 bands, 504 irreducible k-points): 9 s on 4 vCPUs (AMD EPYC).", "Together these used 15 vCPU-minutes."]}}